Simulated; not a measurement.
{"formula": "C11H11BrN2O2S", "space_group": "P-1", "property": "relaxed structure and formation energy", "method": {"name": "r²SCAN+rVV10", "program": "dft", "known_error": "On molecular and organic crystals with hydrogen in our tests, none with a Hubbard U, it put 14 formation energies 0.1 eV per atom below their measured enthalpies, and made volumes 5% too small, on average. Its competing phases and elements may have used any of our builds. Put on one zero, their energies agreed within 0.13 meV per atom in nine of ten, but about one magnetic run in fifty ended in another state."}, "notes": ["The hull is built from a list of measured and predicted phases of these elements, in the same method. Most of those were relaxed by a learned potential and then loosely by DFT, which in a few left the potential's cell as it was.", "The formation energy leaves out zero-point energy, which matters with so much hydrogen, and in our tests those of compounds rich in N–H bonds lay 0.06 to 0.19 eV per atom below their measured enthalpies.", "The cohesive energy is relative to free atoms, and not to free molecules.", "An organic compound can lie far above the hull and still keep, since its bonds change only over high barriers.", "The groups are judged by their atoms' distances, and leave out bonds to metals.", "A label such as C1 counts that element's sites, in the structure's order.", "The formation energy is relative to graphite, H₂ molecules, O₂ molecules, N₂ molecules, orthorhombic S₈ and solid Br₂.", "Our list of phases has no other structure of this formula, so none was compared.", "In a crystal of molecules, the gap in r²SCAN+rVV10 was typically 35 to 45% narrower than by G₀W₀ in our tests."], "values": {"formation_energy_eV_per_atom": -0.121, "energy_above_hull_meV_per_atom": 298, "cohesive_energy_eV_per_atom": 4.78, "band_gap_eV": 3.05, "gap_is_direct": true, "least_direct_gap_eV": 3.05, "density_g_per_cm3": 1.74, "volume_Å3_per_atom": 10.73, "magnetic_order": "none", "covalent_groups_of_non_metals_per_formula_unit": {"C11H11BrN2O2S": 1}, "dimensions_of_bonding": 0, "is_polar": false, "nearest_neighbours_Å": {"H–N": 1.01, "C–H": 1.08, "C–N": 1.32, "C–O": 1.35, "C–C": 1.37, "C–S": 1.74, "C–Br": 1.87}, "neighbours": {"C1": "2 C at 1.37 and 1.47 Å and 1 N at 1.38 Å", "C2": "1 C at 1.37 Å, 1 S at 1.74 Å and 1 Br at 1.87 Å", "C3": "3 C (1 at 1.39, 1 at 1.41 and 1 at 1.47 Å)", "C4": "2 N at 1.32 and 1.34 Å (124° apart) and 1 S at 1.75 Å", "C5, C7 and C10": "1 H at 1.08 Å and 2 C at 1.38 to 1.41 Å (C–C–C 120 to 121°)", "C6 and C8": "3 H at 1.09 to 1.10 Å and 1 O at 1.43 Å", "C9 and C11": "1 O at 1.35 to 1.36 Å and 2 C at 1.38 to 1.41 Å", "H1, H2, H3, H5, H6, H7, H8, H10 and H11": "1 C at 1.08 to 1.10 Å", "H4": "1 N at 1.03 Å, facing 1 N at 1.94 Å (N–H···N 172°)", "H9": "1 N at 1.01 Å, facing 1 O at 2.13 Å (N–H···O 160°)", "O1 and O2": "2 C at 1.35 to 1.43 Å (117 to 118° apart)", "N1": "2 C at 1.32 and 1.38 Å (112° apart)", "N2": "2 H at 1.01 and 1.03 Å (119° apart) and 1 C at 1.34 Å", "S": "2 C at 1.74 and 1.75 Å (89° apart)", "Br": "1 C at 1.87 Å"}, "lowest_mixture_of_other_formulas": [{"formula": "C", "share_of_atoms": 0.387}, {"formula": "NH4Br", "space_group": "P-43m", "share_of_atoms": 0.214, "formation_energy_eV_per_atom": -0.6, "structure_is_from": "the Materials Project"}, {"formula": "H2O", "space_group": "R-3", "share_of_atoms": 0.143, "formation_energy_eV_per_atom": -1.067, "structure_is_from": "the Materials Project"}, {"formula": "(NH4)2CO3·H2O", "space_group": "Pnma", "share_of_atoms": 0.101, "formation_energy_eV_per_atom": -0.855, "structure_is_from": "OQMD"}, {"formula": "(NH4)2S5", "space_group": "P2_1/c", "share_of_atoms": 0.089, "formation_energy_eV_per_atom": -0.3, "structure_is_from": "the Materials Project"}, {"formula": "(NH4)2S", "space_group": "Fm-3m", "share_of_atoms": 0.066, "formation_energy_eV_per_atom": -0.377, "structure_is_from": "OQMD"}], "energy_above_that_mixture_meV_per_atom": 298}, "structure": {"cell": {"a": 7.361, "b": 7.947, "c": 10.526, "alpha": 86.7, "beta": 78.12, "gamma": 86.22}, "sites": [["C", "2i", 0.0054, 0.1699, 0.2265], ["C", "2i", 0.1363, 0.1286, 0.1192], ["C", "2i", 0.1606, 0.7164, 0.7697], ["C", "2i", 0.1899, 0.9917, 0.3225], ["C", "2i", 0.2004, 0.5884, 0.6796], ["C", "2i", 0.2229, 0.5664, 0.1931], ["C", "2i", 0.2821, 0.7366, 0.8518], ["C", "2i", 0.2798, 0.3109, 0.5171], ["C", "2i", 0.3572, 0.4809, 0.6751], ["C", "2i", 0.4431, 0.6322, 0.8451], ["C", "2i", 0.481, 0.5044, 0.7578], ["H", "2i", 0.1067, 0.655, 0.2278], ["H", "2i", 0.1066, 0.5743, 0.6147], ["H", "2i", 0.1495, 0.2706, 0.5783], ["H", "2i", 0.1596, 0.8969, 0.5064], ["H", "2i", 0.1827, 0.4369, 0.2176], ["H", "2i", 0.2535, 0.837, 0.9196], ["H", "2i", 0.252, 0.4191, 0.4536], ["H", "2i", 0.2659, 0.5843, 0.0879], ["H", "2i", 0.3503, 0.8081, 0.3973], ["H", "2i", 0.3471, 0.2068, 0.4592], ["H", "2i", 0.4619, 0.3486, 0.0917], ["O", "2i", 0.3666, 0.6035, 0.2579], ["O", "2i", 0.4071, 0.3505, 0.5949], ["N", "2i", 0.0388, 0.0932, 0.3409], ["N", "2i", 0.2517, 0.9027, 0.4187], ["S", "2i", 0.3073, 0.9865, 0.1598], ["Br", "2i", 0.1652, 0.224, 0.9497]], "relaxed_in": "r²SCAN+rVV10", "before_relaxation": {"source": "a measured one from the Crystallography Open Database", "space_group": "P-1", "cell": {"a": 7.487, "b": 8.036, "c": 10.643, "alpha": 86.57, "beta": 77.63, "gamma": 85.33}, "sites": [["C", "2i", 0.0059, 0.1706, 0.2257], ["C", "2i", 0.1366, 0.1314, 0.1204], ["C", "2i", 0.1613, 0.7164, 0.7706], ["C", "2i", 0.1867, 0.9928, 0.3208], ["C", "2i", 0.2018, 0.5867, 0.6835], ["C", "2i", 0.2276, 0.5657, 0.1925], ["C", "2i", 0.2811, 0.7379, 0.8495], ["C", "2i", 0.2828, 0.3072, 0.525], ["C", "2i", 0.3576, 0.4807, 0.6795], ["C", "2i", 0.4415, 0.6345, 0.8433], ["C", "2i", 0.4794, 0.506, 0.7588], ["H", "2i", 0.1201, 0.6439, 0.2179], ["H", "2i", 0.1218, 0.5719, 0.6274], ["H", "2i", 0.1675, 0.2775, 0.5819], ["H", "2i", 0.182, 0.894, 0.485], ["H", "2i", 0.1935, 0.4512, 0.2169], ["H", "2i", 0.2539, 0.8246, 0.909], ["H", "2i", 0.2589, 0.4039, 0.4689], ["H", "2i", 0.2726, 0.5762, 0.099], ["H", "2i", 0.324, 0.831, 0.398], ["H", "2i", 0.3359, 0.2123, 0.4723], ["H", "2i", 0.4759, 0.3476, 0.1032], ["O", "2i", 0.3681, 0.6031, 0.256], ["O", "2i", 0.4088, 0.3479, 0.6013], ["N", "2i", 0.0368, 0.0926, 0.34], ["N", "2i", 0.2487, 0.903, 0.4148], ["S", "2i", 0.306, 0.9894, 0.1597], ["Br", "2i", 0.1642, 0.223, 0.9516]]}}, "measured": ["Measured at 100 K: a = 7.487 Å, b = 8.036 Å, c = 10.643 Å, α = 86.57°, β = 77.63° and γ = 85.33° (Ghabbour et al., Acta Crystallographica E, 2012; COD 2235102). The relaxed volume is 3.6% smaller. In the measured cell, the relaxed fractional coordinates put every atom but H within 0.10 Å of its measured place, and every H within 0.26 Å. A measured place of H is often rough, above all where it was found with X-rays, which hardly see H and put it too near the atom that it is bonded to."], "notes_on_the_results": {"notes": ["DFT reaches this structure both by itself and after a learned potential has taken the relaxation's first steps. No distortion of lower symmetry was looked for, except any that an order of spins or orbitals brings, so the crystal may be unstable against one.", "The strongest bonds, judged by their lengths, form separate C₁₁H₁₁O₂N₂SBr groups, and the shortest contact between those is H–N at 1.94 Å. Between atoms other than H it is N–N at 2.96 Å.", "No moments survive from a start with parallel spins.", "The band gap is direct, at the zone-boundary point k = (0, 0, 0.5). Here k is in the reciprocal axes of the conventional cell."]}, "run_times": {"relaxation_and_ground_state": ["The learned potential PET-MAD, first guess at the structure, which DFT may not use (56 atoms): 52 s on 4 vCPUs (AMD EPYC).", "r²SCAN+rVV10 single point, 2 runs (56 atoms, 18 k-points, spin-polarised): 12 to 13 s each on 16 vCPUs.", "r²SCAN+rVV10 relaxation, 4 runs (56 atoms): from 14 s (12 k-points, 7 steps) to 48 s (18 k-points, 15 steps) on 16 vCPUs (AMD EPYC), summing to 1.7 min.", "r²SCAN+rVV10 single point with band energies, 2 runs (56 atoms, 18 k-points): 10 s (bands at 24 k-points) and 75 s (bands at 81 k-points) on 16 vCPUs.", "Together these used 60 vCPU-minutes."]}}